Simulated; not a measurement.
{"formula": "ZnF2", "space_group": "P4_2/mnm", "property": "the optical frequencies, with the atoms that move in each", "method": {"name": "lattice dynamics at Γ, starting from the crystal as relaxed in BEEF-vdW", "program": "VASP 6.6.1", "run_in": "BEEF-vdW", "as_run": ["VASP calculated the vibrations at Γ from displacements in BEEF-vdW, for the relaxed crystal."], "in_general": "The harmonic frequencies at the zone centre of the primitive cell are calculated in the ground state's own method and magnetic order, for a metal or an insulator. They leave out the longitudinal shift, anharmonicity and the rest of the zone, so they can't show that a crystal is stable. Against 15 or more crystals' measurements, r²SCAN's and HSE06's highest frequency was typically 2 or 3% off, more if soft. Our DFT code gives the force constants, or VASP the forces on displaced atoms, from which our own scripts take them. The scripts impose the crystal's symmetry and the acoustic sum rule, and find the modes."}, "notes": ["VASP calculated the vibrations at Γ from displacements in BEEF-vdW, for the relaxed crystal."], "values": {"lowest_optical_vibration_at_Γ_in_cm⁻¹": 70, "highest_vibration_at_Γ_without_the_longitudinal_shift_in_cm⁻¹": 472}, "structure": {"cell": {"a": 4.832, "c": 3.197}, "sites": [["Zn", "2a", 0, 0, 0], ["F", "4f", 0.3042, 0.3042, 0]], "relaxed_in": "BEEF-vdW", "starting_structure": "a measured one from the Crystallography Open Database"}, "notes_on_the_results": {"notes": ["Optical vibrations at Γ in cm⁻¹, each with the element that has the largest share of its kinetic energy: 70 (100% F), 114 (87% Zn), 160 (×2, 72% F), 215 (×2, 100% F), 221 (×2, 98% Zn), 245 (100% F), 260 (63% F), 297 (100% F), 323 (87% F), 336 (×2, 90% F), 472 (100% F). In a polar crystal these are the transverse frequencies.", "Each element's frequency in cm⁻¹, if one of its atoms moved in every primitive cell, all in step, with the other atoms held, as a root mean square over sites and directions: Zn 175 and F 265. That leaves out the forces between an atom and its own copies, the nearest 3.2 Å away, so an atom that moved alone could be far faster. The root mean square of all the frequencies at Γ, with the three acoustic ones as zero, is 239 cm⁻¹."]}, "run_times": {"this_calculation": ["VASP, BEEF-vdW forces in one displaced cell for Γ phonons, 8 runs (6 atoms, 175 k-points): 29 s to 1.7 min each on 16 vCPUs, summing to 7.0 min."]}}